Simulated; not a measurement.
{"defect": "a vacancy of Ti", "place": "in the electrode's outer plane at interface 1", "stack": "monoclinic ZrO₂(010) between TiN(001) electrodes", "series": ["The electrode's outermost Ti site at interface 1, in a stack of monoclinic ZrO₂(010) between TiN(001) electrodes, by what takes it", "A vacancy of Ti, in a stack of monoclinic ZrO₂(010) between TiN(001) electrodes, by its depth"], "model": "The clean cell has 288 atoms and an area of 108 Å², with sides of 10.7 and 10.8 Å. It repeats the electrode and the oxide with no vacuum, so it's a shorted capacitor with two interfaces, whose outer planes of metal are 21.6 Å apart. The electrode is 5 atomic planes of rock-salt TiN(001). It's strained by +3.3% and −2.3% in the plane, to fit the oxide, which has r²SCAN's lattice. The oxide has its exact formula, with no further oxygen for the electrode. From interface 1 to 2, its planes of 8 cations have 12, 12, 16, 16, 16, 16, 13 and 11 O atoms before, between and after them. The electrode has drawn O outwards, so that the oxide's outer layers are rebuilt and have O vacancies of their own. The learned potential PET-MAD annealed its faces from 2200 K, with springs that kept the electrode whole and the layers from mixing. r²SCAN took the lowest of 3 such stacks, tried 14 local disturbances on it (none of the last round lowered it by over 0.06 eV), and relaxed its atoms and period. It is one model, and a real interface has many structures. This stack's scavenging energies on an inner site of N are for the electrode's middle plane. ", "method": "Plane-wave PAW DFT, with waves that fade out about a cutoff of 510 eV and end at 561, a shifted 2×2×1 k-mesh and 0.2 eV of Gaussian smearing, extrapolated to none. The meta-GGA r²SCAN relaxed all the atoms. The screened hybrid HSE06, the meta-GGA LAK and the GGA PBEsol are single points on its structures. Each functional's last run had a search for lower electronic states, and a free spin unless a note says otherwise. A hybrid gives the oxide the widest gap of these, and is the least suited to the metal. The learned potential PET-MAD relaxed 25 starts at this site. r²SCAN relaxed 2 of the resulting forms. Before r²SCAN's lowest form was chosen, another learned potential relaxed 64 distortions of the best so far, which gave no new form to try. The lattice is the clean stack's. Every formation energy includes r²SCAN's step to a 4×4×1 mesh, which is −0.07 eV. The oxide's band edges are its bulk's in the same functional, lined up by the potential at its inner atoms. The cell is neutral, so any charge on the defect comes from the electrodes, whose Fermi level sets it. Every value is for this cell's 9.2 × 10¹³ defects per cm², with no correction to a lone defect. Inside the oxide that density favours smaller charges, lowers a positive defect's levels and raises a negative one's. No value has vibrations or temperature.", "known_errors": "Against 10 measured barriers for electrons, in stacks with stoichiometric interfaces, HSE06 was 1.34 eV off on average (42% of their size), mostly too low. That failed our check, as it did no better between like cases than predicting no change. Against 8 measured barriers for electrons, in stacks with oxidised interfaces, HSE06 was 0.80 eV off on average (25% of their size), mostly too low. That failed our check, as it did no better between like cases than predicting no change. A defect's shift of the barrier had the measured sign in 9 of 9 cases in HSE06, as a median over sites, though 7 of those medians were under 0.1 eV. No formation energy or size of a shift was checked. Where this model's barriers differ from a real gate's, a defect inside the oxide can take another charge there, and its energy differs by about its charge times that. In r²SCAN, doubling the cell's area (at one k-point) lowered the formation energies of charged defects inside the oxide by 0.07 to 0.21 eV in HfO₂ (four cases, averaging 3.5% of their mean size) and by 0.4 to 0.5 eV in SiO₂ (three, 23%). It moved two in amorphous Al₂O₃ by −0.1 and +0.7 eV, the second of which had rebuilt the small cell's glass, and two at an interface by up to 0.06 eV. A harder search, from other random starts, agreed within 0.02 eV in 22 of 23 sampled cases, and lowered one O vacancy in a glass by 1.4 eV (23%). Both used only PET-MAD. Further starts from another learned potential lowered 5 of 50 cases by over 0.1 eV, by a median of 0.4 eV (19%) and up to 4.8, and the method says whether this case had those. No search annealed, so a lower form can still be missed, above all in a glass.", "notes": ["In r²SCAN the bonding also changed over 5 Å from the defect (Zr129–O140), which is particular to this model, and the bands' shifts include that dipole.", "The barrier's shift is this form's, and not the defect's in general. In r²SCAN another form, in which no atom has left its site, is 0.30 eV higher, and at this cell's density shifts it by +0.29 eV instead of +0.04.", "In LAK and PBEsol the oxide's inner atoms hold a little charge at the Fermi level, in the tails of the electrode's states or in states of their own."], "conventions": "A formation energy exchanges atoms with hcp Ti. A solid element has its r²SCAN structure and no spin, and a hybrid's energy for a metal is a doubtful zero. Edges and peaks count from the Fermi level, and the near atoms' places from the defect, with z rising through the oxide from interface 1 to 2. The barrier runs from the Fermi level to the oxide's conduction edge. The bands' shift fades towards a far electrode because the two are shorted. The barrier's shift follows that of the bands back to the nearer interface, and a positive one raises the electrode's effective work function.", "the_site_in_the_clean_stack_in_r²SCAN": [{"atom": "Ti114", "bonds_angstrom": ["O 1.98", "N 2.09", "N 2.11", "N 2.12", "N 2.13", "N 2.17"], "bader_charge": 1.95}], "formation_energy_eV": {"HSE06": 4.04, "LAK": 3.15, "r²SCAN": 4.01, "PBEsol": 4.72}, "electron_barrier_of_the_clean_interface_eV": {"HSE06": 0.57, "LAK": 0.39, "r²SCAN": 0.38, "PBEsol": 0.32}, "shift_of_that_barrier_eV": {"HSE06": 0.03, "LAK": 0.03, "r²SCAN": 0.04, "PBEsol": 0.03}, "agreement_of_the_functionals": {"formation_energy": "the same sign in all, with a spread of 1.57 eV, or 39% of its mean size", "shift_of_the_barrier": "the same sign in all, with a spread of 0.01 eV"}, "relaxed_structure": {"r²SCAN": {"bonds_angstrom": {"O138": {"Ti113": 1.85, "Zr134": 2.0, "Zr132": 2.44}, "N109": {"Ti113": 1.91, "Ti120": 2.02, "Ti94": 2.06, "Ti103": 2.11}, "N102": {"Ti113": 1.9, "Ti118": 2.04, "Ti87": 2.05, "Ti105": 2.11}, "N82": {"Ti94": 2.04, "Ti95": 2.04, "Ti87": 2.05, "Ti76": 2.07, "Ti66": 2.12}, "N116": {"Ti118": 2.0, "Ti119": 2.03, "Ti95": 2.09, "Ti115": 2.16, "Zr134": 2.86}, "N97": {"Ti103": 2.0, "Ti115": 2.04, "Ti104": 2.08, "Ti76": 2.19, "Zr132": 2.36}}, "distances_across_the_vacancy_angstrom": {"O138–N97": {"now": 2.97, "clean": 2.78}, "O138–N116": {"now": 2.99, "clean": 2.86}, "N102–N116": {"now": 2.93, "clean": 2.91}, "N109–N97": {"now": 2.94, "clean": 2.91}, "N109–N82": {"now": 3.07, "clean": 2.96}, "O138–N109": {"now": 2.99, "clean": 2.97}}, "new_bonds_between_host_atoms_angstrom": {"Ti113–O138": 1.85, "N116–Zr134": 2.86, "O122–Zr134": 2.38, "Zr129–O140": 2.47, "Zr134–O137": 2.63}, "broken_bonds_angstrom": {"N81–Ti113": 3.35, "N101–Ti113": 3.43, "N108–Ti113": 3.39, "Zr134–O148": 3.0}, "largest_move_of_a_host_atom_angstrom": {"within 5 Å": 1.59, "beyond": 0.34}, "near_atoms_angstrom": {"Ti113": [1.22, 0.9, 0.89], "O138": [0.02, 0.07, 2.04], "N82": [0.0, 0.03, -2.16], "N109": [2.12, -0.51, -0.01], "N97": [-0.3, -2.17, 0.13], "N116": [-2.14, 0.55, 0.03], "N102": [0.25, 2.25, -0.03], "Ti115": [-2.26, -1.61, -0.03], "Ti94": [2.01, -0.32, -2.05], "Ti76": [-0.3, -2.02, -2.06], "Ti95": [-2.0, 0.44, -2.05], "Ti87": [0.36, 2.04, -2.06], "Ti103": [1.66, -2.57, -0.03], "Ti118": [-1.77, 2.51, -0.05], "O122": [-2.21, -1.36, 2.07], "Zr134": [-1.65, 0.82, 2.84], "Zr132": [-0.34, -2.3, 2.48], "Ti120": [4.13, -0.75, -0.05], "Ti119": [-4.15, 0.88, 0.0], "Ti104": [-0.64, -4.21, -0.06], "Ti66": [-0.01, 0.03, -4.28], "Ti105": [0.68, 4.31, -0.08]}}}, "other_minima_without_the_electronic_search": {"r²SCAN": [{"eV_higher": 0.3}]}, "electrons": {"HSE06": {"oxide_edges_nearest_the_defect_in_the_clean_stack_eV": {"valence": -4.64, "conduction": 0.57}, "bader_charges": {"O138": -1.27, "N109": -1.65, "N102": -1.65, "N82": -1.76, "N116": -1.69, "N97": -1.73}, "their_changes_from_the_clean_stack": {"O138": 0.02, "N109": 0.09, "N102": 0.1, "N82": 0.12, "N116": 0.1, "N97": 0.09}, "spin_on_the_near_atoms_muB": 0.01, "shift_of_the_oxide's_bands_eV_by_distance_from_that_interface": {"5 Å": 0.02, "8 Å": 0.01, "11 Å": 0.01, "14 Å": 0.0, "17 Å": 0.0}}, "LAK": {"oxide_edges_nearest_the_defect_in_the_clean_stack_eV": {"valence": -3.9, "conduction": 0.39}, "bader_charges": {"O138": -1.26, "N109": -1.66, "N102": -1.65, "N82": -1.78, "N116": -1.7, "N97": -1.75}, "their_changes_from_the_clean_stack": {"O138": 0.02, "N109": 0.11, "N102": 0.11, "N82": 0.12, "N116": 0.1, "N97": 0.1}, "spin_on_the_near_atoms_muB": 0.01, "shift_of_the_oxide's_bands_eV_by_distance_from_that_interface": {"5 Å": 0.01, "8 Å": 0.01, "11 Å": 0.01, "14 Å": 0.0, "17 Å": 0.0}}, "r²SCAN": {"oxide_edges_nearest_the_defect_in_the_clean_stack_eV": {"valence": -3.78, "conduction": 0.38}, "bader_charges": {"O138": -1.25, "N109": -1.61, "N102": -1.6, "N82": -1.72, "N116": -1.64, "N97": -1.69}, "their_changes_from_the_clean_stack": {"O138": 0.02, "N109": 0.1, "N102": 0.1, "N82": 0.12, "N116": 0.1, "N97": 0.09}, "spin_on_the_near_atoms_muB": 0.01, "shift_of_the_oxide's_bands_eV_by_distance_from_that_interface": {"5 Å": 0.02, "8 Å": 0.02, "11 Å": 0.01, "14 Å": 0.0, "17 Å": 0.0}}, "PBEsol": {"oxide_edges_nearest_the_defect_in_the_clean_stack_eV": {"valence": -3.27, "conduction": 0.32}, "bader_charges": {"O138": -1.19, "N109": -1.52, "N102": -1.51, "N82": -1.62, "N116": -1.54, "N97": -1.59}, "their_changes_from_the_clean_stack": {"O138": 0.02, "N109": 0.09, "N102": 0.09, "N82": 0.12, "N116": 0.09, "N97": 0.09}, "spin_on_the_near_atoms_muB": 0.0, "shift_of_the_oxide's_bands_eV_by_distance_from_that_interface": {"5 Å": 0.02, "8 Å": 0.01, "11 Å": 0.01, "14 Å": 0.0, "17 Å": 0.0}}}, "run_times": ["search of the defect's forms with the learned potential PET-MAD (287 atoms): 274 s on 16 vCPUs (AMD EPYC).", "relaxation with r²SCAN, 3 runs (287 to 288 atoms): 156 to 1,046 s each on 16 vCPUs (AMD EPYC, Intel Xeon 6975P-C).", "single point with r²SCAN, 4 runs (287 to 288 atoms): 542 to 1,867 s each on 32 vCPUs (AMD EPYC, AMD EPYC 9755).", "relaxation with r²SCAN, 2 runs (288 atoms): 339 to 1,135 s each on 32 vCPUs (AMD EPYC, AMD EPYC 9755).", "relaxations with a learned potential, and not DFT (287 atoms): 16 s on one shared H100.", "single point with r²SCAN (287 atoms): 1,460 s on 16 vCPUs (Intel Xeon 6975P-C).", "single point with HSE06 (288 atoms): 288 s on one H200.", "run in the DFT code that needed a larger machine (287 atoms): 6,820 s on 60 vCPUs (Intel Xeon).", "single point with HSE06 (287 atoms): 294 s on one H100.", "single point with LAK (288 atoms): 827 s on 32 vCPUs (AMD EPYC).", "single point with LAK (287 atoms): 3,519 s on 16 vCPUs (Intel Xeon Platinum 8488C).", "single point with PBEsol (288 atoms): 513 s on 32 vCPUs (AMD EPYC).", "single point with PBEsol (287 atoms): 1,974 s on 16 vCPUs (Intel Xeon 6975P-C)."]}